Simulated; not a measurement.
{"formula": "FrSnAs", "space_group": "P6_3mc", "property": "electric field gradients and quadrupole couplings", "method": {"name": "r²SCAN+rVV10", "program": "dft", "known_error": "In our tests on 74 crystals, 83 quadrupole couplings of various elements lay typically 10% from the measured ones, and within 25% four times in five, though small ones can be far off."}, "notes": ["The gradients are for atoms at rest. Vzz is the tensor's principal value of largest size. A coupling is the size of eQVzz/h, for the isotope's tabulated quadrupole moment Q (Stone, IAEA, INDC(NDS)-0833, 2021).", "Spin–orbit coupling is left out, which can move the gradients at and beside Sn. In our tests it moved some heavy elements' by next to nothing, and Bi's in Bi₂Se₃ by over half.", "We haven't compared a gradient at Fr with measurement, so the known error doesn't cover it.", "The remaining notes are on the crystal's structure and ground state.", "Nearly all the compounds of Fr from which the hull is built are copies of like elements' compounds, so a missing competing phase is likelier than usual.", "With spin–orbit coupling a gap in r²SCAN+rVV10 is usually too narrow, so it needn't be nearer the real one than the gap without."], "caution": "The crystal's structure or ground state is in some doubt; see the notes after the results.", "values": {"sites": {"Fr": {"Vzz_1e21_V_per_m2": -29.1, "asymmetry": 0.0}, "Sn": {"Vzz_1e21_V_per_m2": -15.3, "asymmetry": 0.0}, "As": {"Vzz_1e21_V_per_m2": -9.0, "asymmetry": 0.0, "Vzz_axis": "along c", "isotope": "75As", "quadrupole_coupling_size_MHz": 67.7, "highest_NQR_line_MHz": 33.9}}}, "structure": {"cell": {"a": 4.216, "c": 14.17}, "sites": [["Fr", "2b", "1/3", "2/3", 0], ["Sn", "2a", 0, 0, 0.2238], ["As", "2b", "1/3", "2/3", 0.3141]], "relaxed_in": "r²SCAN+rVV10", "starting_structure": "a guess, made by putting other elements into another crystal's structure, with its cell estimated from like compounds, by learned potentials and a fit to DFT's volumes"}, "ground_state": {"method": "r²SCAN+rVV10", "program": "dft", "energy_above_hull_meV_per_atom": 12, "magnetic_order": "none"}, "notes_on_the_results": {"notes": ["By Löwdin's projections, As's p orbital along the axis of Vzz holds 1.44 electrons, and the two across it 1.21 each on average. These counts move charge from anions to cations, so they compare only between sites with like neighbours, and to about 0.03 electron. In our tests such counts followed large changes of a gradient, but not always those of about 10%.", "The remaining notes are on the crystal's structure and ground state.", "In r²SCAN+rVV10, a gap as narrow as this crystal's is often half the real one, or less."]}, "run_times": {"this_property": ["r²SCAN+rVV10 single point with electric field gradients (6 atoms, 243 k-points): 29 s on 4 vCPUs (Intel Xeon).", "r²SCAN+rVV10 single point (6 atoms, 243 k-points): 36 s on 4 vCPUs (Intel Xeon).", "Together these used 4.3 vCPU-minutes."]}}